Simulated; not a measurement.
{"formula": "Rb2KYbF6", "space_group": "P2_1/c", "property": "effective masses", "method": {"name": "r²SCAN without spin–orbit coupling or phonons, as the bare bands' conductivity masses, averaged over each edge's carriers at 300 K", "program": "The DFT code and BoltzTraP2 26.3.1"}, "notes": ["A carrier's mass is the harmonic mean over directions.", "The distance to the next band is the least at one k-point, among the states within 0.1 eV of the edge.", "A density-of-states mass is that of one band with both spins which would hold as many carriers.", "Spin–orbit coupling on its heavy atoms can change the masses markedly.", "The moments are held in their order, which a real crystal may have lost at 300 K. Another order, even of nearly the same energy, can halve or double a heavy mass.", "Values are capped at 50 mₑ. A heavier mass is only rough, and the interpolation's noise can make it far too light.", "Coordinates of k are in the reciprocal axes of the conventional cell.", "The remaining notes are on the crystal's structure and ground state.", "r²SCAN binds trivalent Yb too weakly, by about 0.6 eV for each Yb atom beyond its usual error, and divalent YbCl₂ by 0.4, in our tests against measurement. It also puts Yb's filled 4f levels too high, which narrows the gap of a compound of divalent Yb or closes it.", "Beside the open 4f shell of trivalent Ce, Eu or Yb, the gap in r²SCAN usually opens at the 4f levels, and was 4 to 8 times too narrow in our tests on five oxides.", "With spin–orbit coupling a gap in r²SCAN is usually too narrow, so it needn't be nearer the real one than the gap without.", "r²SCAN can choose the wrong magnetic order, or give one to a crystal that really has none."], "caution": "Some of these results are doubtful; see the notes after them.", "values": {"electron_mass_mₑ": "over 50", "electron_masses_by_direction_mₑ": {"along b": "over 50", "at 5° from the normal to the ab plane": "over 50", "at 5° from a": "over 50"}, "electron_density_of_states_mass_mₑ": 30, "effective_density_of_conduction_states_at_300_K_per_cm3": 4.2e+21, "conduction_bottom_at": "zone-boundary point k = (0, 0.5, 0.5)", "distance_to_the_next_conduction_band_of_its_spin_eV": 0.0, "distance_to_the_conduction_bottom_of_the_other_spin_eV": 3.85, "hole_mass_mₑ": "over 50", "hole_masses_by_direction_mₑ": {"at 3° from the normal to the ab plane": "over 50", "along b": "over 50", "at 3° from a": "over 50"}, "hole_density_of_states_mass_mₑ": 39, "effective_density_of_valence_states_at_300_K_per_cm3": 6.2e+21, "valence_top_at": "Γ", "distance_to_the_next_valence_band_of_its_spin_eV": 0.0, "distance_to_the_valence_top_of_the_other_spin_eV": 0.98}, "structure": {"cell": {"a": 6.456, "b": 6.59, "c": 11.147, "beta": 124.99}, "sites": [["Rb", "4e", 0.2363, 0.0421, 0.7485], ["K", "2a", 0, 0, 0], ["Yb", "2d", 0.5, 0, 0.5], ["F", "4e", 0.1939, 0.1866, 0.4589], ["F", "4e", 0.2649, 0.7386, 0.4491], ["F", "4e", 0.3616, 0.0369, 0.275]], "relaxed_in": "r²SCAN", "starting_structure": "a guess, made by putting other elements into another crystal's structure, and relaxing or resizing it with learned potentials"}, "ground_state": {"method": "r²SCAN", "program": "dft", "energy_above_hull_meV_per_atom": 0, "magnetic_order": "ferromagnetic", "kind_of_order_is_decided_in_this_method": false}, "notes_on_the_results": {"notes": ["The conduction band comes within 0.02 eV of its bottom at Γ too.", "Electrons, whose edge lies at the zone-boundary point k = (0, 0.5, 0.5): 1500 mₑ along b, 1900 at 5° from the normal to the ab plane and 2100 at 5° from a, with a harmonic mean of 1800. Their band comes within 0.02 eV of that edge at Γ, where the gap counts as direct. Their density-of-states mass, that of one band with both spins which would hold as many carriers as all their valleys do, is 30.1 mₑ. Two bands of one spin meet at the edge, to within 5 meV. The other spin's edge lies about 3.85 eV higher.", "Holes, whose edge lies at Γ: 940 mₑ at 3° from the normal to the ab plane, 1300 along b and 2000 at 3° from a, with a harmonic mean of 1300. Their density-of-states mass, that of one band with both spins which would hold as many carriers as all their valleys do, is 39.2 mₑ. At the edge's own wavevector, the next band of its spin lies 0.01 eV lower. Among the states within 0.1 eV of the edge, that vertical distance falls to zero. The other spin's edge lies about 0.98 eV lower.", "The gap of these bands, 1.22 eV, is well under HSE06's, 6.81, so their edges may be other states than the real ones, or have other shapes.", "The remaining notes are on the crystal's structure and ground state.", "The magnetic order is undecided, since the lowest states are too close to rank with confidence."], "on_the_method": {"known_error": "We have no test on magnets or on bands as narrow as its electrons' and holes', whose masses depend strongly on the functional, and whose real carriers often hop as small polarons."}}, "run_times": {"this_property": ["r²SCAN single point with band energies, 4 runs (20 atoms, 96 k-points, spin-polarised): from 29 s (bands at 40 k-points) to 1.8 min (bands at 320 k-points) on 16 vCPUs (Intel Xeon), summing to 4.6 min.", "BoltzTraP2, band interpolation and Boltzmann transport (20 atoms, 8 bands, 48 irreducible k-points): 4 s on 4 vCPUs (AMD EPYC).", "Together these used 74 vCPU-minutes."]}}